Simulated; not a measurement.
{"series": "On bare monoclinic ZrO₂(-111), one Zr atom takes one OCH₃ after another", "what_changes": "their number", "about": "These values are gathered from the members' own records, and the series may have further members that aren't given here. A pair of members is compared in the methods that have both. The methods disagree on it if two put it in opposite orders, each by more than any stated margin, and it's otherwise too close to tell if one is within that margin. Signs are counted likewise. A percentage is null where the mean size is within the margin. Agreement between methods doesn't show that they're right.", "quantities": [{"quantity": "the energy to take up the last ligand from its acid, in eV", "methods_and_checks": ["A model of a step in thermal atomic layer etching. Materials and reagents are varied systematically, so this pair needn't be a known or workable etch. Each value is the energy of its equation's right side less the left, so a large positive one is a very unfavourable step. What isn't in square brackets is a gas. Each gas is the one written molecule, though some would condense or form dimers, as those of Al and Ga do strongly. Plane-wave PAW DFT, with no zero-point terms. Learned potentials proposed the structures, r²SCAN+rVV10 converged them, and any other method is a single point on those. RPBE has no dispersion term, so can put a state that dispersion binds, as it does a large adsorbed molecule, far too high. This sort missed our check against whether acetylacetone etches oxide powders continuously, a little or not at all, which tests only an order. Over 9 cases, the energy of an atom's whole removal from one flat face in r²SCAN+rVV10 put 7 of 20 like pairs (35%) in the measured order, where the mark was 75% and chance gives 50%. So these energies alone don't tell which oxides an acid etches. No other acid was tested. Split afterwards, 4 of 6 pairs of one valence were right, but only 3 of the other 14. The likely reason is that these energies lack the entropy of the gas that is used up, and so favour a metal that takes more ligands. With two or more ligands on the atom, one search alone can miss a far lower form. "], "members": [{"member": "1", "note": "[surface] + CH₃OH → [Zr with 1 OCH₃, 1 H]. With 1 OCH₃, a ligand is mainly bonded to a neighbouring Zr atom.", "r²SCAN+rVV10": -1.76, "HSE06-D3(BJ)": -1.63, "rev-vdW-DF2": -1.53, "RPBE": -0.62, "ωB97M-V": -1.84}, {"member": "2", "note": "[Zr with 1 OCH₃, 1 H] + CH₃OH → [Zr with 2 OCH₃, 2 H]. With 1 OCH₃, a ligand is mainly bonded to a neighbouring Zr atom. With 2 OCH₃, 1 of the surface's own O has changed site. That state's energy includes this, on which the methods can differ much. With 2 OCH₃, a ligand is mainly bonded to a neighbouring Zr atom.", "r²SCAN+rVV10": -1.54, "HSE06-D3(BJ)": -1.46, "rev-vdW-DF2": -1.32, "RPBE": -0.41, "ωB97M-V": -1.61}, {"member": "3", "note": "[Zr with 2 OCH₃, 2 H] + CH₃OH → [Zr with 3 OCH₃, 3 H]. With 2 OCH₃, 1 of the surface's own O has changed site. That state's energy includes this, on which the methods can differ much. With 2 OCH₃, a ligand is mainly bonded to a neighbouring Zr atom. With 3 OCH₃, 2 of the surface's own O have changed site. That state's energy includes this, on which the methods can differ much. By a learned potential, the surface with 3 OCH₃ on its Zr atom and 3 H on its O atoms is metastable by about 0.4 eV.", "r²SCAN+rVV10": -1.08, "HSE06-D3(BJ)": -1.05, "rev-vdW-DF2": -0.87, "RPBE": 0.04, "ωB97M-V": -1.05}, {"member": "4", "note": "[Zr with 3 OCH₃, 3 H] + CH₃OH → [Zr with 4 OCH₃, 4 H]. With 3 OCH₃, 2 of the surface's own O have changed site. That state's energy includes this, on which the methods can differ much. With 4 OCH₃, 2 of the surface's own O have changed site. That state's energy includes this, on which the methods can differ much. By a learned potential, the surface with 4 OCH₃ on its Zr atom and 4 H on its O atoms is metastable by about 0.6 eV.", "r²SCAN+rVV10": -0.88, "HSE06-D3(BJ)": -0.85, "rev-vdW-DF2": -0.73, "ωB97M-V": -0.86}]}]}